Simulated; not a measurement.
{"formula": "Cs6ZnF8", "space_group": "R-3", "property": "refractive index and optical absorption", "method": {"name": "r²SCAN by independent particles, moved to HSE06's gap, without excitons, local fields, phonons or spin–orbit coupling", "program": "dft", "known_error": "In our tests on 54 crystals with direct gaps over 1.2 eV, it missed the refractive index measured below the gap by 3% on average, while Abbe numbers were about a quarter too high, and absorption near the edge was often only half the measured."}, "notes": ["The onsets rest on HSE06's gap, which is too narrow in such halides, and leave out excitons, which lower a real edge and so take back part of that error. In our tests on five, that gap lay from 1.5 eV under the measured edge of absorption to 0.3 above it.", "The remaining notes are on the crystal's structure and ground state.", "The gap of a halide in r²SCAN is typically 25 to 35% too narrow, by our tests."], "structure": {"cell": {"a": 8.481, "c": 16.947}, "sites": [["Cs", "18f", 0.0258, 0.3992, 0.9131], ["Zn", "3a", 0, 0, 0], ["F", "6c", 0, 0, 0.3463], ["F", "18f", 0.0116, 0.2074, 0.0695]], "relaxed_in": "r²SCAN", "starting_structure": "a guess, made by putting other elements into a known structure and scaling its cell"}, "values": {"refractive_index_at_long_wavelengths": 1.53, "electronic_permittivity": 2.35, "refractive_index_at_589_nm": 1.54, "birefringence_at_long_wavelengths": 0.001, "birefringence_at_589_nm": 0.001, "abbe_number": 76, "onset_of_direct_absorption_at_1_per_μm_eV": 7.65, "onset_above_band_gap_eV": 0.59, "onset_of_direct_absorption_at_10_per_μm_eV": 8.2, "direct_absorption_at_589_nm_per_μm": 0, "efficiency_of_an_ideal_solar_cell_0.5_μm_thick_by_direct_absorption_percent": 0.0}, "ground_state": {"method": "r²SCAN", "program": "dft", "energy_above_hull_meV_per_atom": 58, "magnetic_order": "none"}, "notes_on_the_results": {"notes": ["Every transition is moved up by 1.39 eV, which makes the least direct gap 7.07 eV, as in HSE06. That is also its band gap.", "The transition across r²SCAN's least direct gap, at Γ, is forbidden or nearly so: its Kane energy 2|p|²/m is under 0.01 eV. The first transition at that point whose mean Kane energy is 1 eV or more lies 0.55 eV higher.", "Direct absorption that is under 1 per μm, but can still matter in a thick piece, begins at the least direct gap of 7.07 eV.", "Some polarisation reaches 1 per μm at 7.63 eV, and at 7.76 eV all of them do, a spread of 0.13 eV. By axis, it is first reached at 7.63 eV across c and 7.76 eV along c.", "Up to 14 eV, the mean ε₂, smoothed by 0.1 eV, has peaks of 0.59 at 8.3 eV and 2.2 at 9.9 eV."]}, "run_times": {"this_property": ["HSE06 single point with band energies (15 atoms, 3×3×3 k-mesh, bands at 4 k-points): 24 s on 16 vCPUs (Intel Xeon).", "r²SCAN single point with independent-particle optics (15 atoms, 4×4×4 k-mesh, 132 bands, k·p interpolation between the k-points): 89 s on 4 vCPUs (Intel Xeon).", "r²SCAN single point with independent-particle optics (15 atoms, 4×4×4 k-mesh, 1 k-point for the optics, 42 empty bands): 34 s on 4 vCPUs (Intel Xeon).", "Together these used 15 vCPU-minutes."]}}